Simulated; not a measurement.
{"formula": "Sc4Hf2Zr", "space_group": "Immm", "property": "orbital make-up of the electronic states", "method": {"name": "r²SCAN, with Löwdin's projections of the states", "program": "our DFT code", "known_error": "In our tests on 61 crystals, our DFT code and VASP agreed within 0.05 eV on a centre and 1 point on a share nine times in ten, but another choice of orbitals often changes a share by 10 to 60% of itself, and typically moves a centre by 0.1 eV, or by 0.3 for an early metal's d and 0.7 for a metal's p."}, "notes": ["Our DFT code projects the states on free atoms' orbitals, made orthogonal by Löwdin's method, and our own script averages over energy, so counts and shares are approximate.", "A shell's centre is the mean energy of the middle 80% of its filled states, over all its element's atoms, and its marks are the means around their 10% and 90% points. Its count includes its share of the bonds, so a formally empty shell has one too.", "Energies are from the Fermi level, and states are counted down to −17 eV. A shell may have gaps between its marks, so its centre is a mean and needn't be a level. Weight in a distant band can pull a mark far out, and the centre too.", "Densities of states are of both spins, and are converged to about 5%, except beside narrow peaks and in dips. Those at the Fermi level are averaged over about 0.1 eV, so beside a steep edge they take in its tail.", "The rest of the states lies in shells that aren't named, such as most elements' outer s, or in no orbital, as between the atoms. Most metals' empty p shells aren't projected on, so their neighbours' counts and shares take in part of that weight.", "The d shell of Sc is wide enough to take in part of the neighbours' states, so its weight in the filled states and at the Fermi level can be too high.", "These states are calculated without spin–orbit coupling, which would split Hf 5d."], "caution": "The crystal's structure or ground state is in some doubt; see the notes after the results.", "structure": {"cell": {"a": 3.196, "b": 5.014, "c": 20.709}, "sites": [["Sc", "4i", 0, 0, 0.1398], ["Sc", "4i", 0, 0, 0.2957], ["Hf", "4j", 0.5, 0, 0.4323], ["Zr", "2b", 0, 0.5, 0.5]], "relaxed_in": "r²SCAN", "starting_structure": "a calculated one from the Alexandria database"}, "values": {"filled_shells": {"Sc 3d": {"electrons_per_atom": 1.8, "centre_eV": -0.93, "lower_mark_eV": -2.2, "upper_mark_eV": -0.2}, "Hf 5d": {"electrons_per_atom": 3.2, "centre_eV": -1.27, "lower_mark_eV": -2.6, "upper_mark_eV": -0.3}, "Zr 4d": {"electrons_per_atom": 3.0, "centre_eV": -1.44, "lower_mark_eV": -2.8, "upper_mark_eV": -0.4}}, "states_at_the_fermi_level_per_eV_per_atom": 0.82, "mean_states_per_eV_per_atom_in_ranges_from_the_fermi_level": {"−1.5 to 0 eV": 1.23, "−0.3 to 0 eV": 1.03, "0 to 0.3 eV": 0.89, "0 to 1.5 eV": 1.24}, "shares_at_the_fermi_level_percent": {"Sc 3d": 51, "Hf 5d": 24, "Zr 4d": 10, "the rest": 15}, "states_at_the_fermi_level_per_eV_per_atom_of_its_element": {"Sc 3d": 0.73, "Hf 5d": 0.7, "Zr 4d": 0.56}}, "ground_state": {"method": "r²SCAN", "program": "our DFT code", "energy_above_hull_meV_per_atom": 54, "magnetic_order": "ferromagnetic", "kind_of_order_is_decided_in_this_method": false}, "notes_on_the_results": {"notes": ["Within 1.5 eV of the Fermi level the density of states, per eV and atom and averaged over about 0.1 eV, is highest (2.06) at the upper end of that range. Within 1.5 eV of the Fermi level it is lowest (0.81) at +0.05 eV.", "The remaining notes are on the crystal's structure and ground state.", "The magnetic order is undecided, since the lowest states are too close to rank with confidence. DFT often gives a metal weak moments that the real one lacks, so this one's may not be real."]}, "run_times": {"this_property": ["Our DFT code, r²SCAN single point with density of states (7 atoms, 11×11×11 k-mesh, 21×21×21 k-mesh for the density of states, spin-polarised): 2.7 min on 16 vCPUs (AMD EPYC)."]}}